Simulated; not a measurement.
{"formula": "ZrTi2N4", "space_group": "Cmcm", "property": "electric field gradients and quadrupole couplings", "method": {"name": "r²SCAN", "program": "dft", "known_error": "In our tests on 74 crystals, 83 quadrupole couplings of various elements lay typically 10% from the measured ones, and within 25% four times in five, though small ones can be far off."}, "notes": ["The gradients are for atoms at rest. Vzz is the tensor's principal value of largest size. A coupling is the size of eQVzz/h, for the isotope's tabulated quadrupole moment Q (Stone, IAEA, INDC(NDS)-0833, 2021). A site's number counts its element's sites in the structure's order."], "caution": "Some of these results are doubtful; see the notes after them.", "values": {"sites": {"Zr": {"Vzz_1e21_V_per_m2": 14.9, "asymmetry": 0.68, "isotope": "91Zr", "quadrupole_coupling_size_MHz": 63.3, "highest_NQR_line_MHz": 17.7}, "Ti": {"Vzz_1e21_V_per_m2": -1.02, "asymmetry": 0.55, "isotope": "49Ti", "quadrupole_coupling_size_MHz": 6.12, "highest_NQR_line_MHz": 1.27}, "N1": {"Vzz_1e21_V_per_m2": 1.73, "asymmetry": 0.74, "Vzz_axis": "at 90° to its shortest bond (to Ti)", "isotope": "14N", "quadrupole_coupling_size_MHz": 0.855, "highest_NQR_line_MHz": 0.799}, "N2": {"Vzz_1e21_V_per_m2": 1.55, "asymmetry": 0.61, "Vzz_axis": "along b", "isotope": "14N", "quadrupole_coupling_size_MHz": 0.765, "highest_NQR_line_MHz": 0.691}, "N3": {"Vzz_1e21_V_per_m2": -1.46, "asymmetry": 0.17, "Vzz_axis": "towards a neighbouring Ti", "isotope": "14N", "quadrupole_coupling_size_MHz": 0.721, "highest_NQR_line_MHz": 0.572}}}, "structure": {"cell": {"a": 2.979, "b": 9.775, "c": 9.973}, "sites": [["Zr", "4c", 0, 0.1143, 0.25], ["Ti", "8f", 0, 0.3679, 0.0696], ["N", "4a", 0, 0, 0], ["N", "4c", 0, 0.4573, 0.25], ["N", "8f", 0, 0.2681, 0.6177]], "relaxed_in": "r²SCAN", "starting_structure": "a calculated one from the Alexandria database"}, "ground_state": {"method": "r²SCAN", "program": "dft", "energy_above_hull_meV_per_atom": 12, "magnetic_order": "none"}, "notes_on_the_results": {"notes": ["By Löwdin's projections, N1's p orbital along the axis of Vzz holds 1.39 electrons, and the two across it 1.43 each on average; N2's p orbital along the axis of Vzz holds 1.36 electrons, and the two across it 1.43 each on average; N3's p orbital along the axis of Vzz holds 1.45 electrons, and the two across it 1.39 each on average. These counts move charge from anions to cations, so they compare only between sites with like neighbours, and to about 0.03 electron. In our tests an imbalance of under 0.2 electron followed the gradient poorly.", "At Zr and Ti, a coarser mesh of k-points may change the gradient by up to a quarter, or by 0.04 × 10²¹ V/m² where it is small.", "The remaining notes are on the crystal's structure and ground state.", "The ground state's bands, in r²SCAN, touch or overlap only slightly, and that functional can close a real gap."]}, "run_times": {"this_property": ["r²SCAN single point with electric field gradients, 2 runs (14 atoms): 8 s (640 k-points) and 12 s (1,500 k-points) on 16 vCPUs (AMD EPYC).", "r²SCAN single point (14 atoms, 640 k-points): 11 s on 16 vCPUs (AMD EPYC).", "Together these used 8.3 vCPU-minutes."]}}